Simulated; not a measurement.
{"formula": "LaMgSnBi", "space_group": "Pmmm", "property": "Mössbauer parameters", "of": {"nucleus": "119Sn"}, "method": {"name": "r²SCAN+rVV10", "program": "dft", "known_error": "In our tests its isomer shifts missed 27 measured ones by 0.12 mm/s on average, and its splittings were typically a quarter off, and too large for tin(II)."}, "notes": ["The parameters are for atoms at rest. Velocities are for the γ ray of 23.87 keV. The splitting has the sign of eQVzz, for the excited level's tabulated quadrupole moment Q of −132 mb (Stone, IAEA, INDC(NDS)-0833, 2021).", "The isomer shift is against CaSnO₃ or SnO₂, from the density at the nucleus by a straight line that is fitted to the measured shifts of 27 sites. How well it ranks similar crystals hasn't been tested.", "Spin–orbit coupling is left out, which can move the gradients at and beside Sn and Bi. In our tests it moved some heavy elements' by next to nothing, and Bi's in Bi₂Se₃ by over half.", "Where the asymmetry is near 1, the signs and Vzz's axis say little."], "structure": {"cell": {"a": 4.483, "b": 5.004, "c": 4.977}, "sites": [["La", "1a", 0, 0, 0], ["Mg", "1g", 0, 0.5, 0.5], ["Sn", "1d", 0.5, 0, 0.5], ["Bi", "1f", 0.5, 0.5, 0]], "relaxed_in": "r²SCAN+rVV10", "starting_structure": "a calculated one from the Alexandria database"}, "values": {"sites": {"Sn": {"isomer_shift_mm_per_s": 2.38, "quadrupole_splitting_mm_per_s": -1.82, "Vzz_1e21_V_per_m2": 19.4, "asymmetry": 0.92, "Vzz_axis": "along b"}}}, "ground_state": {"method": "r²SCAN+rVV10", "program": "dft", "energy_above_hull_meV_per_atom": 142, "magnetic_order": "none"}, "notes_on_the_results": {"notes": ["By Löwdin's projections, Sn's valence shell holds 1.59 s and 2.97 p electrons, of which the p orbital along the axis of Vzz holds 0.90 electrons, and the two across it 1.03 each on average. These counts move charge from anions to cations, so they compare only between sites with like neighbours, and to about 0.03 electron. In our tests an imbalance of under 0.2 electron followed the gradient poorly. In a few test crystals an s electron was worth about +3.6 mm/s of shift, and a p electron −0.4."]}, "run_times": {"this_property": ["r²SCAN+rVV10 single point with electric field gradients, 2 runs (4 atoms): 19 s (3,432 k-points) and 36 s (8,704 k-points) on 16 vCPUs (AMD EPYC).", "r²SCAN+rVV10 single point (4 atoms, 1,936 k-points): 13 s on 16 vCPUs (AMD EPYC).", "Together these used 18 vCPU-minutes."]}}